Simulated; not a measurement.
{"formula": "K4BaV2S8", "space_group": "Ibam", "property": "relaxed structure and formation energy", "method": {"name": "r²SCAN+rVV10", "program": "dft", "known_error": "On compounds with a large volume per atom in our tests, it missed measured formation enthalpies by 0.06 eV per atom and volumes by 1.7% on average. Its competing phases and elements may have used any of our builds. Put on one zero, their energies agreed within 0.13 meV per atom in nine of ten, but about one magnetic run in fifty ended in another state."}, "notes": ["A learned potential took the relaxation's first steps, and DFT finished it. No distortion of lower symmetry was looked for, except any that an order of spins or orbitals brings, so the crystal may be unstable against one.", "The hull is built from a list of measured and predicted phases of these elements, in the same method. Most of those were relaxed by a learned potential and then loosely by DFT, which in a few left the potential's cell as it was.", "In our tests the cohesive energies of 22 transition metals missed by 0.4 eV per atom on average, and a compound carries its elements' errors in proportion.", "A label such as K1 counts that element's sites, in the structure's order.", "The formation energy is relative to bcc K, bcc Ba, bcc V and orthorhombic S₈.", "Our list of phases has no other structure of this formula, so none was compared.", "The gap in r²SCAN+rVV10 is typically 20 to 30% too narrow, by our tests."], "structure": {"cell": {"a": 8.92, "b": 18.244, "c": 9.875}, "sites": [["K", "8g", 0, 0.2497, 0.25], ["K", "8j", 0.1261, 0.4245, 0], ["Ba", "4a", 0, 0, 0.25], ["V", "8j", 0.21, 0.135, 0], ["S", "8j", 0.025, 0.8919, 0], ["S", "8j", 0.2329, 0.2512, 0], ["S", "16k", 0.1899, 0.4113, 0.3224]], "relaxed_in": "r²SCAN+rVV10", "before_relaxation": {"source": "a measured one from the Crystallography Open Database", "space_group": "Ibam", "cell": {"a": 8.955, "b": 18.351, "c": 9.895}, "sites": [["K", "8g", 0, 0.2482, 0.25], ["K", "8j", 0.1255, 0.4232, 0], ["Ba", "4a", 0, 0, 0.25], ["V", "8j", 0.2089, 0.1343, 0], ["S", "8j", 0.0261, 0.8926, 0], ["S", "8j", 0.2327, 0.2502, 0], ["S", "16k", 0.191, 0.4118, 0.3222]]}}, "values": {"formation_energy_eV_per_atom": -1.504, "energy_above_hull_meV_per_atom": 0, "cohesive_energy_eV_per_atom": 4.2, "band_gap_eV": 1.77, "gap_is_direct": false, "least_direct_gap_eV": 1.8, "density_g_per_cm3": 2.7, "volume_Å3_per_atom": 26.78, "magnetic_order": "none", "dimensions_of_bonding": 3, "is_polar": false, "nearest_neighbours_Å": {"V–S": 2.13, "Ba–S": 3.17, "K–S": 3.17}, "neighbours": {"K1": "8 S at 3.23 to 3.58 Å [2 more S at 4.10 Å]", "K2": "8 S at 3.17 to 3.52 Å", "Ba": "8 S (4 at 3.17 and 4 at 3.28 Å)", "V": "4 S (1 at 2.13, 2 at 2.14 and 1 at 2.15 Å) [VS₄ tetrahedron]", "S1": "1 V at 2.15 Å, 2 Ba at 3.17 Å and 3 K (1 at 3.17 and 2 at 3.58 Å)", "S2": "1 V at 2.13 Å and 5 K (2 at 3.23, 1 at 3.30 and 2 at 3.43 Å)", "S3": "1 V at 2.14 Å, 4 K at 3.24 to 3.52 Å and 1 Ba at 3.28 Å"}, "shortest_distances_of_other_pairs_Å": {"K–K": 3.56, "K–V": 3.74, "Ba–V": 3.96}, "lowest_mixture_of_other_formulas": [{"formula": "K3VS4", "space_group": "Pnma", "share_of_atoms": 0.533, "formation_energy_eV_per_atom": -1.392, "structure_is_from": "the Materials Project"}, {"formula": "KBaVS4", "space_group": "P2_1/m", "share_of_atoms": 0.467, "formation_energy_eV_per_atom": -1.615, "structure_is_from": "Alexandria"}], "energy_above_that_mixture_meV_per_atom": -8}, "measured": ["Measured at 153 K: a = 8.955 Å, b = 18.351 Å and c = 9.895 Å (Huang et al., Acta Crystallographica E, 2006; COD 2211231). The relaxed volume is 1.2% smaller. In the measured cell, the relaxed fractional coordinates put every atom within 0.03 Å of its measured place.", "Measured: volume 27.10 Å³/atom (153 K, diffraction)."], "notes_on_the_results": {"notes": ["Through its 8 S, Ba shares edges with 2 Ba and 4 V. Through its 4 S, V shares edges with 2 Ba. That count leaves out K.", "The relaxed crystal is itself among the listed phases, one from the Materials Project, and the Materials Project or the COD lists a sample in its space group.", "No moments survive from a start with parallel spins.", "The band gap is indirect, from a point near k = (0, 0, 0.44) to Γ. At their nearest, the two edges' k-points lie 0.28 Å⁻¹ apart. The least direct gap lies at Γ. Here k is in the reciprocal axes of the conventional cell."]}, "run_times": {"relaxation_and_ground_state": ["The learned potential PET-OMat, first guess at the structure, which DFT may not use (30 atoms): 7 s on 4 vCPUs (AMD EPYC).", "r²SCAN+rVV10 single point, 2 runs (30 atoms): 14 s (16 k-points, spin-polarised) and 14 s (48 k-points) on 16 vCPUs (AMD EPYC).", "r²SCAN+rVV10 relaxation (30 atoms, 16 k-points, 6 steps): 16 s on 16 vCPUs (AMD EPYC).", "r²SCAN+rVV10 single point with band energies, 3 runs (30 atoms, 16 k-points): from 15 s (bands at 19 k-points) to 24 s (bands at 47 k-points) on 16 vCPUs (AMD EPYC), summing to 60 s.", "Together these used 28 vCPU-minutes."]}}